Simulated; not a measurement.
{"formula": "BaRhCu", "space_group": "P-6m2", "property": "plasma frequency and Fermi velocity", "method": {"name": "r²SCAN", "program": "The DFT code and BoltzTraP2 26.3.1", "known_error": "In our tests on 28 metals, its plasma frequencies missed the measured ones by 13% in the median and were mostly too high, most of all in the magnets Fe and FeSn, at 1.7 and 2.6 times the measured."}, "notes": ["BoltzTraP2 interpolated the bands from 3864 irreducible k-points. The sums over the Fermi surface are at 300 K, without spin–orbit coupling. The plasma frequency is Drude's, unscreened. All electrons are taken to have one mean free path λ, which isn't calculated. Correlations that make electrons heavier are left out."], "values": {"plasma_frequency_eV": 2.04, "rms_fermi_velocity_1e5_m_per_s": 3.66, "resistivity_times_mean_free_path_1e-16_ohm_m2": 51.3, "lowest_plasma_frequency_eV": 1.87, "highest_plasma_frequency_eV": 2.11, "resistivity_times_mean_free_path_along_best_axis_1e-16_ohm_m2": 43.1, "resistivity_times_mean_free_path_along_worst_axis_1e-16_ohm_m2": 82.9}, "structure": {"cell": {"a": 4.219, "c": 4.653}, "sites": [["Ba", "1a", 0, 0, 0], ["Rh", "1d", "1/3", "2/3", 0.5], ["Cu", "1f", "2/3", "1/3", 0.5]], "relaxed_in": "r²SCAN", "starting_structure": "a calculated one from the Alexandria database"}, "ground_state": {"method": "r²SCAN", "program": "dft", "energy_above_hull_meV_per_atom": 83, "magnetic_order": "none"}, "notes_on_the_results": {"notes": ["The plasma frequency is 2.11 eV in the ab plane and 1.87 along c, with a root mean square of 2.04. On their own k-mesh, these sums have 0.28 states per eV and atom at the Fermi level.", "The resistivity times λ is 43.1 × 10⁻¹⁶ Ω m² in the ab plane and 82.9 along c, with a harmonic mean of 51.3."]}, "run_times": {"this_property": ["r²SCAN single point with band energies, 7 runs (3 atoms, 900 k-points): from 11 s (bands at 96 k-points) to 21 s (bands at 320 k-points) on 4 vCPUs, summing to 1.8 min.", "r²SCAN single point with band energies, 3 runs (3 atoms, 900 k-points): from 11 s (bands at 1,440 k-points) to 17 s (bands at 1,932 k-points) on 16 vCPUs, summing to 39 s.", "BoltzTraP2, band interpolation and Boltzmann transport, 4 runs (3 atoms, 3 bands): from 4 s (96 irreducible k-points) to 15 s (1,440 irreducible k-points) on 4 vCPUs (Intel Xeon), summing to 29 s.", "BoltzTraP2, band interpolation and Boltzmann transport (3 atoms, 3 bands, 3,864 irreducible k-points): 1.9 min on 32 vCPUs (Intel Xeon).", "Together these used 79 vCPU-minutes."]}}